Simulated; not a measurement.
{"formula": "Y8PtIn2", "space_group": "C2/m", "property": "electric field gradients and quadrupole couplings", "method": {"name": "r²SCAN", "program": "dft", "known_error": "These runs use's own PAW data, which differ from the ground state's."}, "notes": ["The gradients are for atoms at rest. Vzz is the tensor's principal value of largest size. A coupling is the size of eQVzz/h, for the isotope's tabulated quadrupole moment Q (Stone, IAEA, INDC(NDS)-0833, 2021). A site's number counts its element's sites in the structure's order.", "Spin–orbit coupling is left out, which can move the gradients at and beside Pt and In. In our tests it moved some heavy elements' by next to nothing, and Bi's in Bi₂Se₃ by over half.", "We haven't compared a gradient at Pt with measurement, so the known error doesn't cover it."], "caution": "Some of these results are doubtful; see the notes after them.", "structure": {"cell": {"a": 19.268, "b": 5.083, "c": 6.717, "beta": 105.76}, "sites": [["Y", "4i", 0.0894, 0, 0.4497], ["Y", "4i", 0.1481, 0, 0.9892], ["Y", "4i", 0.2843, 0, 0.6802], ["Y", "4i", 0.4792, 0, 0.2138], ["Pt", "2a", 0, 0, 0], ["In", "4i", 0.3189, 0, 0.2506]], "relaxed_in": "r²SCAN", "starting_structure": "a calculated one from the Alexandria database"}, "values": {"sites": {"Y1": {"Vzz_1e21_V_per_m2": 4.61, "asymmetry": 0.74}, "Y2": {"Vzz_1e21_V_per_m2": -7.02, "asymmetry": 0.04}, "Y3": {"Vzz_1e21_V_per_m2": -3.92, "asymmetry": 0.57}, "Y4": {"Vzz_1e21_V_per_m2": 4.13, "asymmetry": 0.32}, "Pt": {"Vzz_1e21_V_per_m2": -7.57, "asymmetry": 0.79, "Vzz_axis": "along b"}, "In": {"Vzz_1e21_V_per_m2": 8.1, "asymmetry": 0.13, "isotope": "115In", "quadrupole_coupling_size_MHz": 151, "highest_NQR_line_MHz": 25.2}}}, "ground_state": {"method": "r²SCAN", "program": "dft", "energy_above_hull_meV_per_atom": 88, "magnetic_order": "none"}, "notes_on_the_results": {"notes": ["By Löwdin's projections in the DFT code, Pt's d orbitals hold 8.97 electrons, and dxy + dx²−y² − (dxz + dyz)/2 − dz² is −0.01, with z along the axis of Vzz. These counts move charge from anions to cations, so they compare only between sites with like neighbours, and to about 0.03 electron. A positive imbalance makes Vzz more positive, but uneven p orbitals, which aren't counted, often outweigh it.", "The gradient at Pt is what is left of large parts that cancel.", "At Y1, Y2, Y3, Y4 and In, a coarser mesh of k-points may change the gradient by up to a quarter, or by 0.04 × 10²¹ V/m² where it is small."]}, "run_times": {"this_property": ["r²SCAN single point with electric field gradients (11 atoms, 640 k-points): 2.0 min on 4 vCPUs (Intel Xeon).", "r²SCAN single point with electric field gradients on a coarser k-mesh as a check (11 atoms, 288 k-points): 66 s on 4 vCPUs (Intel Xeon).", "r²SCAN single point (11 atoms, 288 k-points): 19 s on 16 vCPUs (Intel Xeon).", "Together these used 17 vCPU-minutes."]}}